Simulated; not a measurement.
{"material": "amorphous SiO₂/largely crystalline HfO₂ with an oxide layer of Ra, at 3.6×10¹⁴ cations/cm²", "family": "thinner and thicker dipole layers between amorphous silica and largely crystalline hafnia", "design": {"dopant": "Ra", "codopant": null, "share": 50, "cations": 4}, "added_cations_1e14_per_cm2": {"Ra": 3.63}, "method": "Learned potentials made this structure. NEP89 quenched the two films, and PET-MAD relaxed them, and then, with every mass set to 25 u, melted the middle of the stack at 5000 K, held it at 3200 K for 4.5 ps, cooled it to 1400 K in 9 ps and then to 100 K, and relaxed it. r²SCAN at 500 eV (PAW, Γ point, dipole correction) then relaxed it for up to 12 steps, towards 0.12 eV/Å. Atoms tagged 0 stayed where the potentials put them, and those tagged 2 moved as one body. The undoped stacks' and crystalline oxides' values were calculated beforehand in the DFT code, with the same PAW files. A threshold shift is the vacuum step of a blank, which is the same stack with a layer of HfO₂, less this stack's. The blank's layer has as many cations as this one. What HSE06 adds to the blank is taken from a blank with eight. No cell was tested for whether bonds still join the silica to the hafnia.", "check_against_measurements": "At this dose the method failed its check. With La, Al and Y, mean shifts from the blank were 0.165 V off, where predicting no shift gives 0.166, though the three came out in the measured order. From the stack with no layer, which wasn't the check's zero, they were 0.05 V off. The measured values were interpolated or scaled from other doses, and the other elements and quantities are unchecked at this one. No measured shift was compared for Ra.", "limits": "There is no silicon channel, gate metal or fixed charge, and the layer was put at the interface by hand. The potentials have no explicit long-range electrostatics. PET-MAD's energies favour large dipoles more than r²SCAN's do, so it probably exaggerates differences between layers. The slab's free faces can set its gap. The melt's height is fixed by an assumed volume for each oxide, which the added thickness mostly repeats.", "note": "This is one small glass. Its step scatters from glass to glass by 0.6 to 1.2 V, depending on the layer, so only the mean of many is a prediction. A state's shares are as the DFT code divides it among the atoms, and another division would give other shares.", "zero_of_the_shifts": "The blank only adds HfO₂ to HfO₂, which should shift nothing, yet its vacuum step lies 0.21 ± 0.05 V from that of the stack with no layer, for an unknown cause. So the zero of these shifts is unsure by about that much, and those from the blank were mostly more negative than the measured ones.", "threshold_shift_of_all_cells_V": {"mean": -0.875, "standard_error": 0.082, "cells": 128, "mean_from_the_stack_with_no_layer": -0.662}, "r2SCAN": {"vacuum_step_hafnia_less_silica_eV": 0.241, "slab_gap_eV": 3.122, "highest_filled_state_shares": {"Si": 0.0, "O": 0.94, "Hf": 0.04, "Ra": 0.01}, "lowest_empty_state_shares": {"Si": 0.37, "O": 0.6, "Hf": 0.02, "Ra": 0.01}, "threshold_shift_V": -2.061, "largest_force_left_eV_per_angstrom": 0.319, "dopants": {"Ra": {"effective_coordination_number": 5.89, "oxygen_bond_angstrom": 2.835, "share_of_its_oxygens_on_Si": 0.6, "share_of_its_oxygens_on_Hf": 0.72}}, "Si_O_Si_bridges": 41, "oxygens_on_one_Si": 13, "O_O_bonds": 0}, "structure_from_the_learned_potentials": {"cell_angstrom": [10.5, 10.5, 28.0], "elements": "Si Si Si O O O O O Si O O O O O O O O O Si O Si O O O Si O O O O O Si O Si O O Si Si O Si Si Si O O O Si O O O Si O O Si O Si Si O O O O O O O O Si O O O Si Si O Si Si Hf O O Hf Hf O Hf O O O O O O Hf O Hf O Hf Hf O O Hf Hf O O O O Hf O O Hf O O O O Hf Hf Hf O Hf O O O O O Hf O O O O O Hf O Hf Hf O Hf O O O Hf O Hf O O O O O Hf O O O Ra O Ra O Ra Ra O O", "tags": "10100011001001011011010010101011010110001111011001101101000110010101100012212221222112122222121212221112112111221111212111212122111122222121112111111111", "positions_angstrom": [[4.833, 7.305, 11.255], [5.356, 6.507, 5.8], [5.322, 2.09, 9.087], [4.18, 5.397, 5.639], [1.628, 4.806, 5.568], [1.114, 8.47, 7.734], [4.732, 3.538, 9.56], [5.826, 3.325, 11.938], [8.049, 5.33, 6.012], [6.78, 2.412, 8.465], [1.997, 1.653, 12.227], [6.089, 2.103, 5.948], [2.906, 4.525, 7.864], [8.209, 7.846, 17.752], [0.042, 10.028, 5.936], [8.765, 3.769, 11.989], [4.459, 6.211, 14.348], [6.75, 5.894, 5.207], [2.46, 5.752, 8.819], [5.43, 1.048, 13.185], [1.043, 8.726, 6.142], [5.31, 7.98, 9.829], [2.514, 9.02, 5.583], [9.442, 9.755, 8.268], [0.481, 1.737, 9.416], [4.476, 9.098, 7.486], [3.329, 7.727, 11.639], [7.927, 3.803, 6.521], [10.096, 6.285, 12.032], [8.487, 1.21, 6.717], [1.937, 3.088, 11.39], [0.802, 0.414, 10.301], [0.017, 8.71, 8.892], [3.289, 3.861, 11.731], [3.513, 2.834, 5.927], [0.894, 0.444, 11.931], [8.974, 2.203, 11.541], [0.571, 7.324, 5.482], [4.574, 1.642, 6.3], [4.758, 7.742, 8.32], [5.921, 6.866, 13.99], [9.545, 2.232, 10.014], [5.356, 1.191, 10.44], [1.88, 0.121, 16.644], [0.358, 5.767, 5.921], [1.701, 2.747, 9.794], [10.0, 1.237, 12.438], [5.62, 6.753, 7.383], [9.351, 6.058, 8.447], [1.731, 5.8, 10.182], [9.366, 5.022, 9.732], [4.083, 9.208, 5.906], [5.014, 5.709, 11.012], [2.746, 9.271, 17.027], [9.804, 0.37, 7.14], [9.463, 7.493, 9.067], [4.896, 7.964, 5.181], [0.142, 5.61, 7.542], [4.504, 1.344, 7.904], [7.6, 1.421, 11.734], [1.213, 9.563, 12.688], [0.369, 1.413, 7.844], [4.37, 0.25, 5.482], [4.734, 4.14, 11.07], [9.456, 5.36, 5.186], [0.656, 3.953, 11.797], [3.315, 7.041, 8.487], [9.85, 4.861, 11.311], [6.008, 1.678, 11.871], [8.207, 6.273, 7.333], [3.06, 4.377, 6.24], [7.349, 2.369, 6.929], [8.066, 5.604, 18.569], [9.894, 5.264, 22.763], [6.397, 8.071, 22.818], [6.147, 7.627, 17.158], [1.147, 9.222, 22.387], [9.896, 0.014, 22.764], [8.145, 3.972, 22.392], [1.992, 7.931, 16.491], [1.146, 7.752, 20.996], [1.144, 5.228, 20.805], [2.894, 5.264, 22.758], [6.247, 6.522, 19.128], [7.272, 5.832, 16.724], [2.896, 1.389, 21.288], [1.677, 6.728, 13.927], [8.148, 9.221, 22.391], [6.393, 2.822, 22.819], [6.395, 1.385, 21.294], [1.145, 3.972, 22.386], [8.143, 2.501, 21.005], [6.831, 3.993, 18.738], [2.896, 6.638, 21.288], [8.365, 9.65, 18.66], [4.654, 10.478, 20.806], [4.552, 1.324, 16.925], [2.897, 8.074, 22.814], [4.651, 5.229, 20.807], [4.646, 3.972, 22.389], [2.514, 9.218, 18.651], [2.771, 6.52, 19.231], [0.906, 4.428, 18.746], [8.146, 7.751, 21.002], [6.254, 8.01, 15.12], [6.264, 9.226, 18.485], [8.145, 5.225, 20.808], [1.357, 7.457, 11.905], [8.076, 2.429, 18.286], [2.785, 6.012, 15.519], [4.648, 7.753, 21.0], [9.893, 1.386, 21.291], [3.015, 1.226, 19.118], [10.441, 9.23, 18.51], [4.773, 3.871, 17.186], [1.077, 2.489, 17.724], [8.145, 10.476, 20.809], [4.88, 0.215, 18.54], [6.395, 5.262, 22.765], [10.069, 6.416, 19.188], [9.442, 3.97, 18.628], [4.326, 9.272, 16.774], [1.144, 10.478, 20.804], [1.19, 7.492, 18.471], [9.899, 8.074, 22.814], [4.638, 5.163, 18.638], [4.649, 9.222, 22.389], [1.143, 2.501, 20.997], [1.116, 0.486, 18.678], [4.398, 6.477, 17.075], [7.088, 5.799, 13.836], [8.328, 0.44, 17.236], [6.397, 6.636, 21.292], [4.646, 2.503, 20.999], [9.895, 6.637, 21.29], [6.396, 0.012, 22.767], [2.897, 0.015, 22.757], [6.464, 1.289, 19.152], [2.894, 2.824, 22.812], [2.906, 3.956, 18.838], [3.149, 2.729, 17.208], [2.618, 4.03, 15.651], [9.896, 2.824, 22.816], [9.756, 1.234, 19.216], [4.008, 9.731, 13.973], [5.724, 7.747, 12.551], [9.337, 6.413, 14.953], [8.307, 2.916, 16.382], [10.098, 1.479, 15.413], [6.177, 3.572, 15.096], [0.784, 8.5, 10.3], [1.108, 5.728, 17.225]]}, "structure_after_r2SCAN": {"cell_angstrom": [10.5, 10.5, 28.0], "elements": "Si Si Si O O O O O Si O O O O O O O O O Si O Si O O O Si O O O O O Si O Si O O Si Si O Si Si Si O O O Si O O O Si O O Si O Si Si O O O O O O O O Si O O O Si Si O Si Si Hf O O Hf Hf O Hf O O O O O O Hf O Hf O Hf Hf O O Hf Hf O O O O Hf O O Hf O O O O Hf Hf Hf O Hf O O O O O Hf O O O O O Hf O Hf Hf O Hf O O O Hf O Hf O O O O O Hf O O O Ra O Ra O Ra Ra O O", "tags": "10100011001001011011010010101011010110001111011001101101000110010101100012212221222112122222121212221112112111221111212111212122111122222121112111111111", "positions_angstrom": [[4.829, 7.438, 11.143], [5.356, 6.507, 5.8], [5.298, 2.147, 9.07], [4.18, 5.397, 5.639], [1.628, 4.806, 5.568], [1.114, 8.47, 7.734], [4.76, 3.645, 9.439], [5.938, 3.523, 11.768], [8.049, 5.33, 6.012], [6.78, 2.412, 8.465], [2.002, 1.7, 12.21], [6.089, 2.103, 5.948], [2.906, 4.525, 7.864], [8.223, 8.874, 17.065], [0.042, 10.028, 5.936], [8.831, 3.806, 11.98], [4.569, 6.56, 14.109], [6.75, 5.894, 5.207], [2.488, 5.742, 8.838], [5.442, 1.373, 13.181], [1.043, 8.726, 6.142], [5.389, 8.065, 9.739], [2.514, 9.02, 5.583], [9.442, 9.755, 8.268], [0.494, 1.781, 9.4], [4.476, 9.098, 7.486], [3.323, 7.879, 11.437], [7.927, 3.803, 6.521], [10.142, 6.346, 11.992], [8.487, 1.21, 6.717], [1.98, 3.12, 11.352], [0.809, 0.478, 10.29], [0.017, 8.71, 8.892], [3.359, 3.866, 11.643], [3.513, 2.834, 5.927], [0.856, 0.515, 11.918], [8.972, 2.252, 11.471], [0.571, 7.324, 5.482], [4.574, 1.642, 6.3], [4.758, 7.742, 8.32], [6.004, 7.264, 13.779], [9.556, 2.298, 9.95], [5.274, 1.32, 10.456], [1.96, 1.075, 16.253], [0.358, 5.767, 5.921], [1.718, 2.793, 9.757], [9.978, 1.314, 12.389], [5.62, 6.753, 7.383], [9.351, 6.058, 8.447], [1.722, 5.808, 10.169], [9.37, 5.038, 9.731], [4.083, 9.208, 5.906], [4.936, 5.833, 10.899], [2.737, 10.153, 16.611], [9.804, 0.37, 7.14], [9.461, 7.496, 9.051], [4.896, 7.964, 5.181], [0.142, 5.61, 7.542], [4.504, 1.344, 7.904], [7.578, 1.507, 11.582], [1.154, 9.624, 12.636], [0.369, 1.413, 7.844], [4.37, 0.25, 5.482], [4.766, 4.254, 10.949], [9.456, 5.36, 5.186], [0.716, 4.004, 11.79], [3.315, 7.041, 8.487], [9.894, 4.921, 11.311], [6.023, 1.864, 11.83], [8.207, 6.273, 7.333], [3.06, 4.377, 6.24], [7.349, 2.369, 6.929], [8.041, 6.302, 18.177], [9.855, 6.101, 22.328], [6.358, 8.908, 22.383], [6.166, 8.458, 16.799], [1.108, 10.059, 21.952], [9.857, 0.851, 22.329], [8.105, 4.808, 21.957], [1.944, 8.854, 16.041], [1.107, 8.589, 20.562], [1.105, 6.064, 20.37], [2.855, 6.101, 22.323], [6.29, 7.338, 18.726], [7.274, 6.685, 16.406], [2.857, 2.225, 20.853], [1.789, 7.027, 13.777], [8.109, 10.058, 21.956], [6.354, 3.658, 22.384], [6.356, 2.222, 20.859], [1.106, 4.809, 21.951], [8.104, 3.337, 20.57], [6.65, 4.779, 18.213], [2.857, 7.475, 20.853], [8.351, 10.543, 18.168], [4.615, 11.314, 20.371], [4.708, 2.293, 16.656], [2.858, 8.911, 22.379], [4.612, 6.065, 20.372], [4.607, 4.808, 21.954], [2.479, 10.041, 18.227], [2.68, 7.324, 18.815], [0.928, 5.229, 18.395], [8.107, 8.588, 20.567], [6.23, 8.567, 14.743], [6.271, 10.041, 18.14], [8.106, 6.062, 20.373], [1.39, 7.539, 11.868], [8.104, 3.199, 17.834], [2.902, 6.303, 15.338], [4.609, 8.589, 20.565], [9.854, 2.222, 20.856], [2.984, 2.021, 18.702], [10.423, 10.055, 18.05], [4.365, 4.934, 16.431], [1.028, 3.312, 17.434], [8.106, 11.312, 20.374], [4.887, 1.018, 18.159], [6.356, 6.099, 22.33], [10.039, 7.237, 18.69], [9.431, 4.737, 18.376], [4.327, 10.175, 16.375], [1.105, 11.314, 20.369], [1.189, 8.313, 17.966], [9.86, 8.91, 22.38], [4.706, 5.908, 18.183], [4.61, 10.059, 21.954], [1.104, 3.338, 20.562], [1.055, 1.281, 18.254], [4.395, 7.361, 16.796], [7.237, 6.288, 13.627], [8.235, 1.364, 16.796], [6.358, 7.472, 20.857], [4.607, 3.339, 20.564], [9.856, 7.474, 20.855], [6.357, 0.849, 22.332], [2.858, 0.851, 22.322], [6.465, 2.103, 18.759], [2.855, 3.661, 22.377], [2.954, 4.731, 18.459], [3.08, 3.413, 16.865], [2.322, 4.377, 15.173], [9.857, 3.66, 22.381], [9.692, 2.004, 18.79], [3.922, 9.902, 13.583], [5.762, 8.031, 12.301], [9.238, 7.591, 14.78], [8.434, 3.895, 16.047], [10.515, 2.942, 14.878], [6.192, 3.986, 14.758], [0.767, 8.582, 10.273], [1.209, 6.443, 16.786]]}, "run_times": ["melt and quench of 2 cells with the learned potential PET-MAD, 64 runs (152 atoms): 1,861 to 4,522 s each on 4 vCPUs (AMD EPYC, Intel Xeon).", "r²SCAN relaxation, 128 runs (152 atoms): 225 to 1,373 s each on 16 vCPUs (AMD EPYC, Intel Xeon).", "HSE06 single point, 4 runs (152 atoms): 377 to 443 s each on 16 vCPUs (AMD EPYC)."]}